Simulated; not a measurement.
{"formula": "ZrTi2Se6", "space_group": "C2/m", "property": "one free layer's structure and bands, and the energy to peel it off the crystal", "method": {"name": "r²SCAN+rVV10, with HSE06 for the gap that is marked so", "program": "dft", "known_error": "In our tests its exfoliation energies lay within the wide scatter of measurements for three crystals and 35% under the one measurement for a fourth, the gaps of 11 monolayers were on average a fifth narrower than tunnelling spectra give on a substrate (which itself narrows them), and the ionisation energies of three dichalcogenides were within 0.15 eV of the usual values on a substrate, so that with the narrow gaps their affinities came out 0.4 to 0.6 eV too large, while wide-gap BN's ionisation energy was 1.5 eV too small. Those tests were all without HSE06."}, "notes": ["Here k is in the reciprocal vectors of the layer's cell.", "The layer's values leave out spin–orbit coupling.", "The shortest contact between the crystal's layers is Se–Se.", "The layer was relaxed with about 14 Å of vacuum between its images, keeping its symmetry, and wasn't tested for distortions or unstable vibrations. Its cell is converged to about 0.3% by its stress, with any steps made between relaxations in fixed cells.", "The space group and the ground state are the bulk crystal's, as are the sizes of the errors in the later notes, though their warnings about the method hold for the layer too."], "caution": "Some of these results are doubtful; see the notes after them.", "structure": {"free_layer": {"layer_group_in_its_standard_setting": "c2/m11", "cell": {"a": 3.635, "b": 9.606, "gamma": 100.91}, "columns": ["element", "x", "y", "height_Å"], "atoms": [["Zr", 0.0, 0.0, 0.0], ["Ti", 0.3312, 0.6624, -0.025], ["Ti", 0.6688, 0.3376, 0.025], ["Se", 0.561, 0.1221, -1.571], ["Se", 0.884, 0.7681, -1.546], ["Se", 0.2217, 0.4435, -1.486], ["Se", 0.7783, 0.5565, 1.486], ["Se", 0.116, 0.2319, 1.546], ["Se", 0.439, 0.8779, 1.571]], "relaxed_in": "r²SCAN+rVV10"}, "bulk_crystal": {"cell": {"a": 16.308, "b": 3.635, "c": 7.598, "beta": 106.52}, "sites": [["Zr", "2a", 0, 0, 0], ["Ti", "4i", 0.3304, 0, 0.6641], ["Se", "4i", 0.1712, 0, 0.0975], ["Se", "4i", 0.1686, 0, 0.5739], ["Se", "4i", 0.4953, 0, 0.7409]], "relaxed_in": "r²SCAN+rVV10", "starting_structure": "a calculated one from the Alexandria database"}}, "values": {"exfoliation_energy_meV_per_Å2": 18.0, "exfoliation_energy_meV_per_atom": 69, "exfoliation_energy_from_a_better_stacking_meV_per_Å2": 20.8, "layer_band_gap_eV": 0.08, "layer_gap_is_direct": false, "layer_least_direct_gap_eV": 0.18, "layer_valence_top_at": "Γ", "layer_conduction_bottom_at": "k = (0, 0.5)", "layer_band_gap_hse06_eV": 0.46, "layer_ionisation_energy_eV": 5.51, "layer_electron_affinity_eV": 5.43, "layer_magnetic_order": "none", "layer_thickness_between_outermost_nuclei_Å": 3.14, "layer_strain_when_freed_percent": 0.0, "layer_spacing_in_the_crystal_Å": 6.3, "shortest_contact_between_layers_Å": 3.71}, "ground_state": {"method": "r²SCAN+rVV10", "program": "dft", "energy_above_hull_meV_per_atom": 26, "magnetic_order": "none"}, "notes_on_the_results": {"notes": ["By an estimate from runs of rigid layers, the crystal would gain 2.8 meV/Å² by sliding its layers to another stacking.", "Where the edges lie is less sure than the gap, since other valleys may come close.", "In HSE06, by the DFT code, at the same positions and without spin–orbit coupling, the layer's gap is 0.46 eV, indirect by 0.14 eV. The crystal's gap in HSE06 is 0.24 eV.", "The remaining notes are on the crystal's structure and ground state.", "The ground state's bands, in r²SCAN+rVV10, touch or overlap only slightly, and that functional can close a real gap."]}, "run_times": {"this_property": ["r²SCAN+rVV10 single point, 13 runs (9 atoms): from 12 s (90 k-points, cell with vacuum) to 36 s (990 k-points) on 16 vCPUs (AMD EPYC), summing to 6.2 min.", "r²SCAN+rVV10 relaxation in a fixed cell, 3 runs (9 atoms, 90 k-points, cell with vacuum): from 16 s to 19 s (both of those: 4 steps) on 16 vCPUs (AMD EPYC), summing to 53 s.", "r²SCAN+rVV10 single point with band energies, 2 runs (9 atoms, 90 k-points, cell with vacuum): 15 s (bands at 46 k-points) and 18 s (bands at 123 k-points) on 16 vCPUs (AMD EPYC).", "HSE06 single point with band energies, 41 runs (9 atoms, 20 k-points): from 24 s (bands at 5 k-points) to 43 s (bands at 10 k-points) on 32 vCPUs (AMD EPYC), summing to 24 min.", "HSE06 single point with band energies, 4 runs (9 atoms, 80 k-points): from 30 s (bands at 10 k-points) to 32 s (bands at 5 k-points) on 16 vCPUs (AMD EPYC), summing to 2.0 min.", "HSE06 single point (9 atoms, 20 k-points): 26 s on 32 vCPUs (AMD EPYC).", "HSE06 single point, 2 runs (9 atoms, 80 k-points): 22 to 23 s each on 16 vCPUs (AMD EPYC).", "Together these used 16 vCPU-hours."]}}